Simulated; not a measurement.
{"series": "Rh(cyclo[CCHCHCHCH])(CO)2* → Rh(CO)2* + cyclo[CCHCHCHCH]*, on the clean faces of conductors", "what_changes": "the face", "about": "These values are gathered from the members' own records, and the series may have further members that aren't given here. A pair of members is compared in the methods that have both. The methods disagree on it if two put it in opposite orders, each by more than any stated margin, and it's otherwise too close to tell if one is within that margin. Signs are counted likewise. A percentage is null where the mean size is within the margin. Agreement between methods doesn't show that they're right.", "quantities": [{"quantity": "the reaction's energy, in eV", "methods_and_checks": ["Plane-wave PAW DFT. rev-vdW-DF2 made the structures and vibrations, from starts that learned potentials proposed, and r²SCAN+rVV10, optB88-vdW and RPBE are single points on those structures. optB88-vdW is close kin to rev-vdW-DF2, so their agreement shows little, and RPBE has no dispersion, so it binds large fragments too weakly. A star marks what is adsorbed. Each fragment is alone in its cell on a clean face, where a film that grows is crowded and rough. Energies are electronic, with no zero-point energy unless they say so. Against 9 binding energies of H, O and small molecules on Ru, Rh and Ir, derived from measurements, the mean absolute error was 0.33 eV (29% of the mean size) in rev-vdW-DF2, 0.49 (43%) in r²SCAN+rVV10, 0.33 (29%) in optB88-vdW and 0.29 (25%) in RPBE. In rev-vdW-DF2, all of them were too strong. RPBE's error is mostly that of NH₃ and two alkanes, which it binds too weakly or not at all. In rev-vdW-DF2, 7 differences between them of over 0.2 eV (0.61 on average) were 25% off, and 100% had the right sign. So rev-vdW-DF2 missed our pass mark (0.2 eV and 25%, with differences under 50% off and 85% right in sign). Trends between faces are barely tested. No measured case had a halogen, a precursor or a large ligand, or was on Mo or a compound. In all 26 whole reactions that were checked against tabulated enthalpies (of metal halides, carbonyls and RuO₄), all four methods put the way from the gaseous precursor to the film too far uphill, by a mean 1.6 to 1.9 eV a molecule (47% to 57% of the mean size). Their spread doesn't show this error, and how it's shared among the steps is unknown."], "members": [{"member": "MnP-type RhSi(011)", "note": "Rh(cyclo[CCHCHCHCH])(CO)2* has a ring that lies on the slab, and holds its Rh by only one carbon, so it's well on the way to splitting.", "rev-vdW-DF2": -0.25, "r²SCAN+rVV10": -0.3, "optB88-vdW": -0.35, "RPBE": -0.36}, {"member": "Rh(100)", "note": "Rh(cyclo[CCHCHCHCH])(CO)2* has a ring that lies on the slab, and holds its Rh by only one carbon, so it's well on the way to splitting.", "rev-vdW-DF2": 0.59, "r²SCAN+rVV10": 0.61, "optB88-vdW": 0.55, "RPBE": 0.42}, {"member": "Rh(111)", "note": "Rh(cyclo[CCHCHCHCH])(CO)2* has a ligand that touches its Rh only by another atom than the usual C, which is 2.71 Å away. Rh(cyclo[CCHCHCHCH])(CO)2* has a ring that lies on the slab, and holds its Rh by only one carbon, so it's well on the way to splitting. Rh(CO)2* has a ligand that touches its Rh only by another atom than the usual C, which is 2.59 Å away.", "rev-vdW-DF2": 0.72, "r²SCAN+rVV10": 0.74, "optB88-vdW": 0.72, "RPBE": 0.62}, {"member": "Rh(211)", "note": "Rh(cyclo[CCHCHCHCH])(CO)2* has a ring that lies on the slab, and holds its Rh by only one carbon, so it's well on the way to splitting.", "rev-vdW-DF2": -0.17, "r²SCAN+rVV10": -0.35, "optB88-vdW": -0.09, "RPBE": -0.02}, {"member": "RhAl(110)", "note": "Rh(cyclo[CCHCHCHCH])(CO)2* has a ring that lies on the slab, and holds its Rh by only one carbon, so it's well on the way to splitting.", "rev-vdW-DF2": 0.14, "r²SCAN+rVV10": 0.27, "optB88-vdW": 0.05, "RPBE": -0.09}], "agreement": {"margin": 0.05, "all methods but RPBE": {"on_each_member's_sign": {"agree": 4, "disagree": 0, "too_close_to_tell": 1}, "on_each_pair's_order": {"agree": 9, "disagree": 0, "too_close_to_tell": 1}}, "all methods": {"on_each_member's_sign": {"agree": 3, "disagree": 1, "too_close_to_tell": 1}, "on_each_pair's_order": {"agree": 8, "disagree": 1, "too_close_to_tell": 1}}, "r²SCAN+rVV10 against rev-vdW-DF2": {"on_each_member's_sign": {"agree": 5, "disagree": 0}, "on_each_pair's_order": {"agree": 9, "disagree": 0, "too_close_to_tell": 1}, "mean_difference": -0.012, "mean_absolute_difference_as_percent_of_the_mean_size": 21.4, "mean_absolute_difference_in_changes_between_members_as_percent_of_their_mean_size": 25.6}, "optB88-vdW against rev-vdW-DF2": {"on_each_member's_sign": {"agree": 4, "disagree": 0, "too_close_to_tell": 1}, "on_each_pair's_order": {"agree": 10, "disagree": 0}, "mean_difference": -0.03, "mean_absolute_difference_as_percent_of_the_mean_size": 16.6, "mean_absolute_difference_in_changes_between_members_as_percent_of_their_mean_size": 16.7}, "RPBE against rev-vdW-DF2": {"on_each_member's_sign": {"agree": 3, "disagree": 1, "too_close_to_tell": 1}, "on_each_pair's_order": {"agree": 9, "disagree": 1}, "mean_difference": -0.092, "mean_absolute_difference_as_percent_of_the_mean_size": 40.6, "mean_absolute_difference_in_changes_between_members_as_percent_of_their_mean_size": 30.7}}}, {"quantity": "the barrier, as the rise from the reactants to the highest of them, the top and the products, in eV", "methods_and_checks": ["Plane-wave PAW DFT. rev-vdW-DF2 made the structures and vibrations, from starts that learned potentials proposed, and r²SCAN+rVV10, optB88-vdW and RPBE are single points on those structures. optB88-vdW is close kin to rev-vdW-DF2, so their agreement shows little, and RPBE has no dispersion, so it binds large fragments too weakly. A star marks what is adsorbed. Each fragment is alone in its cell on a clean face, where a film that grows is crowded and rough. Energies are electronic, with no zero-point energy unless they say so. Against 15 barriers of small molecules on Ru, Rh, Ir and NiAl, derived from measurements (three are those of functionals that match molecular beams, one of them RPBE), the mean absolute error was 0.41 eV (46% of the mean size) in rev-vdW-DF2, 0.50 (55%) in r²SCAN+rVV10, 0.35 (39%) in optB88-vdW and 0.16 (18%) in RPBE. On average rev-vdW-DF2 put the 7 from the gas 0.56 eV (77%) too low, the 5 splittings on the surface 0.29 eV (31%) too low and the 3 recombinations 0.28 eV (22%) too high. In rev-vdW-DF2, 29 differences between them of over 0.2 eV (0.87 on average) were 58% off, and 86% had the right sign. So rev-vdW-DF2 missed our pass mark (0.2 eV and 25%, with differences under 50% off and 85% right in sign). RPBE met it. Trends between faces are barely tested. No measured case had a halogen, a precursor or a large ligand, or was on Mo or a silicide. In all 26 whole reactions that were checked against tabulated enthalpies (of metal halides, carbonyls and RuO₄), all four methods put the way from the gaseous precursor to the film too far uphill, by a mean 1.6 to 1.9 eV a molecule (47% to 57% of the mean size). Their spread doesn't show this error, and how it's shared among the steps is unknown."], "members": [{"member": "MnP-type RhSi(011)", "note": "Rh(cyclo[CCHCHCHCH])(CO)2* has a ring that lies on the slab, and holds its Rh by only one carbon, so it's well on the way to splitting.", "rev-vdW-DF2": 0.59, "r²SCAN+rVV10": 0.55, "optB88-vdW": 0.57, "RPBE": 0.64}, {"member": "Rh(100)", "note": "Rh(cyclo[CCHCHCHCH])(CO)2* has a ring that lies on the slab, and holds its Rh by only one carbon, so it's well on the way to splitting.", "rev-vdW-DF2": 0.66, "r²SCAN+rVV10": 0.7, "optB88-vdW": 0.65, "RPBE": 0.62}, {"member": "Rh(111)", "note": "Rh(cyclo[CCHCHCHCH])(CO)2* has a ligand that touches its Rh only by another atom than the usual C, which is 2.71 Å away. Rh(cyclo[CCHCHCHCH])(CO)2* has a ring that lies on the slab, and holds its Rh by only one carbon, so it's well on the way to splitting. Rh(CO)2* has a ligand that touches its Rh only by another atom than the usual C, which is 2.59 Å away. On a rigid slab the saddle has no imaginary mode, so its lowest one is left out of the rates.", "rev-vdW-DF2": 0.72, "r²SCAN+rVV10": 0.78, "optB88-vdW": 0.72, "RPBE": 0.72}, {"member": "Rh(211)", "note": "Rh(cyclo[CCHCHCHCH])(CO)2* has a ring that lies on the slab, and holds its Rh by only one carbon, so it's well on the way to splitting. On a rigid slab the saddle has no imaginary mode, so its lowest one is left out of the rates. ", "rev-vdW-DF2": 0.76, "r²SCAN+rVV10": 0.75, "optB88-vdW": 0.78, "RPBE": 0.8}, {"member": "RhAl(110)", "note": "Rh(cyclo[CCHCHCHCH])(CO)2* has a ring that lies on the slab, and holds its Rh by only one carbon, so it's well on the way to splitting. ", "rev-vdW-DF2": 1.26, "r²SCAN+rVV10": 1.45, "optB88-vdW": 1.1, "RPBE": 0.78}], "agreement": {"margin": 0.05, "all methods but RPBE": {"on_each_member's_sign": {"agree": 5, "disagree": 0}, "on_each_pair's_order": {"agree": 8, "disagree": 0, "too_close_to_tell": 2}}, "all methods": {"on_each_member's_sign": {"agree": 5, "disagree": 0}, "on_each_pair's_order": {"agree": 6, "disagree": 0, "too_close_to_tell": 4}}, "r²SCAN+rVV10 against rev-vdW-DF2": {"on_each_member's_sign": {"agree": 5, "disagree": 0}, "on_each_pair's_order": {"agree": 8, "disagree": 0, "too_close_to_tell": 2}, "mean_difference": 0.048, "mean_absolute_difference_as_percent_of_the_mean_size": 8.5, "mean_absolute_difference_in_changes_between_members_as_percent_of_their_mean_size": 36.8}, "optB88-vdW against rev-vdW-DF2": {"on_each_member's_sign": {"agree": 5, "disagree": 0}, "on_each_pair's_order": {"agree": 9, "disagree": 0, "too_close_to_tell": 1}, "mean_difference": -0.034, "mean_absolute_difference_as_percent_of_the_mean_size": 5.3, "mean_absolute_difference_in_changes_between_members_as_percent_of_their_mean_size": 26.4}, "RPBE against rev-vdW-DF2": {"on_each_member's_sign": {"agree": 5, "disagree": 0}, "on_each_pair's_order": {"agree": 7, "disagree": 0, "too_close_to_tell": 3}, "mean_difference": -0.086, "mean_absolute_difference_as_percent_of_the_mean_size": 15.3, "mean_absolute_difference_in_changes_between_members_as_percent_of_their_mean_size": 79.2}}}]}